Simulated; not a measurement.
{"formula": "Mn2InPaO6", "space_group": "R3", "property": "orbital make-up of the electronic states", "method": {"name": "r²SCAN+U (U = 1.7 eV on Mn), with Löwdin's projections of the states", "program": "our DFT code", "known_error": "In our tests on eleven compounds of Cr to Ni, VASP's U, which acts on other orbitals than our DFT code's, gave the d states 1 to 9 points more of the valence edge, in one made the lowest empty state another band's, and moved the d states' centre up by up to 0.4 eV and the anion's p down by up to 0.6 in the five where those were compared, while another choice of orbitals often changes a share by 10 to 60% of itself."}, "notes": ["Our DFT code projects the states on free atoms' orbitals, made orthogonal by Löwdin's method, and our own script averages over energy, so counts and shares are approximate.", "A shell's centre is the mean energy of the middle 80% of its filled states, over all its element's atoms, and its marks are the means around their 10% and 90% points. Its count includes its share of the bonds, so a formally empty shell has one too.", "What a shell has below the lowest energy that is counted, as in the 2s bands of N, O and F, is left out, so its count can be short.", "Energies are from the valence-band top, and states are counted down to −12 eV, or −17 for In 5s. A shell may have gaps between its marks, so its centre is a mean and needn't be a level. Weight in a distant band can pull a mark far out, and the centre too.", "The U lowers the filled states of the shell that it acts on and raises the empty ones, so these figures depend on its size.", "In reality the 5f states of Pa are much changed by spin–orbit coupling and by correlation, which are left out, so their figures are only a rough guide.", "The shares of the highest filled and the lowest empty state are means over any states that are degenerate with them. Those within 0.3 eV can differ, since a flatter band nearby can outweigh that state.", "The rest of the states lies in shells that aren't named, such as most elements' outer s, or in no orbital, as between the atoms. Most metals' empty p shells aren't projected on, so their neighbours' counts and shares take in part of that weight.", "The d shell of Pa is wide enough to take in part of the neighbours' states, so its weight in the filled states can be too high.", "These states are calculated without spin–orbit coupling, which would split In 5p.", "The remaining notes are on the crystal's structure and ground state.", "Few compounds of Pa have been made, so a missing competing phase is likelier than usual.", "In our tests on oxides of divalent Mn or Ni, the gap in r²SCAN with a U was mostly too narrow, by up to 1.8 eV.", "r²SCAN+U can choose the wrong magnetic order, or give one to a crystal that really has none."], "values": {"filled_shells": {"Mn 3d": {"electrons_per_atom": 5.2, "centre_eV": -2.25, "lower_mark_eV": -4.4, "upper_mark_eV": -0.2}, "In 5s": {"electrons_per_atom": 0.6, "centre_eV": -5.81, "lower_mark_eV": -9.9, "upper_mark_eV": -3.4}, "In 5p": {"electrons_per_atom": 0.7, "centre_eV": -4.22, "lower_mark_eV": -5.1, "upper_mark_eV": -2.1}, "Pa 6d": {"electrons_per_atom": 1.6, "centre_eV": -4.21, "lower_mark_eV": -5.4, "upper_mark_eV": -2.2}, "Pa 5f": {"electrons_per_atom": 1.5, "centre_eV": -2.59, "lower_mark_eV": -4.5, "upper_mark_eV": -0.9}, "O 2p": {"electrons_per_atom": 4.9, "centre_eV": -3.07, "lower_mark_eV": -5.0, "upper_mark_eV": -1.1}}, "shares_within_0.3_eV_of_the_valence_band_top_percent": {"Mn 3d": 48, "O 2p": 45, "Pa 5f": 3, "Pa 6d": 1, "the rest": 3}, "shares_within_0.3_eV_of_the_conduction_band_bottom_percent": {"Pa 5f": 96, "Mn 3d": 1, "Pa 6d": 1, "O 2p": 1, "the rest": 1}, "shares_of_the_highest_filled_state_percent": {"O 2p": 49, "Mn 3d": 44, "Pa 5f": 3, "Pa 6d": 1, "the rest": 3}, "shares_of_the_lowest_empty_state_percent": {"Pa 5f": 85, "In 5s": 3, "O 2p": 2, "Pa 6d": 1, "the rest": 9}}, "structure": {"cell": {"a": 5.536, "c": 14.766}, "sites": [["Mn", "3a", 0, 0, 0], ["Mn", "3a", 0, 0, 0.5004], ["In", "3a", 0, 0, 0.7153], ["Pa", "3a", 0, 0, 0.2148], ["O", "9b", -0.0044, 0.6971, 0.6158], ["O", "9b", 0.0367, 0.3609, 0.7831]], "relaxed_in": "r²SCAN+U (U = 1.7 eV on Mn)", "starting_structure": "a calculated one from the Alexandria database"}, "ground_state": {"method": "r²SCAN+U", "program": "our DFT code", "energy_above_hull_meV_per_atom": 48, "magnetic_order": "ferrimagnetic"}, "notes_on_the_results": {"notes": ["The remaining notes are on the crystal's structure and ground state.", "Its opposed Mn moments are equal, as in an antiferromagnet, and it counts as ferrimagnetic only because no symmetry relates their sites."]}, "run_times": {"this_property": ["Our DFT code, r²SCAN+U single point with density of states (10 atoms, 6×6×6 k-mesh, 12×12×12 k-mesh for the density of states, spin-polarised): 68 s on 16 vCPUs (Intel Xeon)."]}}